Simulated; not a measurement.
{"formula": "MnSb2S4", "space_group": "Pnma", "property": "shifts of the vibrations at Γ with pressure", "method": {"name": "harmonic modes at Γ, from force constants by displacements in r²SCAN, in cells with 2% less and more volume, with the shape and atoms relaxed, in the same magnetic order", "program": "The DFT code, with our own scripts for the modes and their slopes", "known_error": "We haven't tested a magnet's slopes against measurement, but in 14 insulators without moments, half of 62 measured slopes, all under 10 cm⁻¹ per GPa, were met within 0.4."}, "notes": ["A Grüneisen parameter is −d ln ν/d ln V, and a slope is that times the frequency over the bulk modulus, both at zero pressure and 0 K.", "Under 50 cm⁻¹ neither a Grüneisen parameter nor a slope counts as a value, since a small error in the forces can change them much.", "In our tests, two codes' Grüneisen parameters differed by up to 0.15 for lines above 170 cm⁻¹, and mostly by up to 0.4 for those from 90 to 150, and none under 90 was compared. For a line near 90 cm⁻¹ that pressure softens fast, they were −5.9 and −4.4.", "Polar modes are taken at their transverse frequencies.", "The magnetic order lowers the symmetry, and so splits some lines. Their means are given.", "The values leave out spin–orbit coupling.", "The remaining notes are on the crystal's structure and ground state.", "A real form can lie above another if it is made at high pressure or temperature. DFT can also misrank two forms, as r²SCAN puts rutile above anatase, and hcp Co above bcc.", "A non-collinear magnetic order, of which none was calculated, may be lower.", "r²SCAN can choose the wrong magnetic order, or give one to a crystal that really has none."], "caution": "Some of these results are doubtful; see the notes after them.", "structure": {"cell": {"a": 11.601, "b": 3.811, "c": 14.648}, "sites": [["Mn", "4c", 0.1838, 0.25, 0.1644], ["Sb", "4c", 0.0412, 0.25, 0.6183], ["Sb", "4c", 0.3583, 0.25, 0.4433], ["S", "4c", 0.0744, 0.25, 0.3149], ["S", "4c", 0.1964, 0.25, 0.7284], ["S", "4c", 0.2735, 0.25, 0.007], ["S", "4c", 0.4547, 0.25, 0.5948]], "relaxed_in": "r²SCAN", "starting_structure": "a measured one from the Crystallography Open Database"}, "values": {"highest_mode_slope_cm-1_per_GPa": 0.2, "highest_mode_gruneisen_parameter": 0.02, "least_gruneisen_parameter_of_modes_from_50_cm-1": -0.29, "modes": [{"frequency_cm-1": 35, "symmetry": "Au", "allowed_in": "neither Raman nor infrared", "gruneisen_parameter": null, "slope_cm-1_per_GPa": null, "kinetic_energy_and_motion": "Sb 73%, S 17%"}, {"frequency_cm-1": 38, "symmetry": "Ag", "allowed_in": "Raman", "gruneisen_parameter": null, "slope_cm-1_per_GPa": null, "kinetic_energy_and_motion": "Sb 59%, S 23%, Mn 17%"}, {"frequency_cm-1": 38, "symmetry": "B1u", "allowed_in": "infrared", "gruneisen_parameter": null, "slope_cm-1_per_GPa": null, "kinetic_energy_and_motion": "Sb 58%, S 31%"}, {"frequency_cm-1": 39, "symmetry": "B1g", "allowed_in": "Raman", "gruneisen_parameter": null, "slope_cm-1_per_GPa": null, "kinetic_energy_and_motion": "Sb 85%"}, {"frequency_cm-1": 43, "symmetry": "B3g", "allowed_in": "Raman", "gruneisen_parameter": null, "slope_cm-1_per_GPa": null, "kinetic_energy_and_motion": "Sb 95%"}, {"frequency_cm-1": 47, "symmetry": "B3u", "allowed_in": "infrared", "gruneisen_parameter": null, "slope_cm-1_per_GPa": null, "kinetic_energy_and_motion": "Sb 60%, S 27%"}, {"frequency_cm-1": 48, "symmetry": "B1g", "allowed_in": "Raman", "gruneisen_parameter": null, "slope_cm-1_per_GPa": null, "kinetic_energy_and_motion": "Sb 77%"}, {"frequency_cm-1": 48, "symmetry": "B2g", "allowed_in": "Raman", "gruneisen_parameter": null, "slope_cm-1_per_GPa": null, "kinetic_energy_and_motion": "Sb 65%, S 22%"}, {"frequency_cm-1": 54, "symmetry": "B2u", "allowed_in": "infrared", "gruneisen_parameter": 0.8, "slope_cm-1_per_GPa": 1.6, "kinetic_energy_and_motion": "Sb 90%"}, {"frequency_cm-1": 55, "symmetry": "B3g", "allowed_in": "Raman", "gruneisen_parameter": 1.1, "slope_cm-1_per_GPa": 2.2, "kinetic_energy_and_motion": "Sb 72%, S 17%"}, {"frequency_cm-1": 56, "symmetry": "B3u", "allowed_in": "infrared", "gruneisen_parameter": 1.8, "slope_cm-1_per_GPa": 3.8, "kinetic_energy_and_motion": "Sb 68%, S 27%"}, {"frequency_cm-1": 56, "symmetry": "Ag", "allowed_in": "Raman", "gruneisen_parameter": 1.7, "slope_cm-1_per_GPa": 3.7, "kinetic_energy_and_motion": "Sb 45%, S 38%, Mn 17%"}, {"frequency_cm-1": 57, "symmetry": "Au", "allowed_in": "neither Raman nor infrared", "gruneisen_parameter": 0.9, "slope_cm-1_per_GPa": 1.9, "kinetic_energy_and_motion": "Sb 85%"}, {"frequency_cm-1": 61, "symmetry": "B1u", "allowed_in": "infrared", "gruneisen_parameter": 0.8, "slope_cm-1_per_GPa": 1.9, "kinetic_energy_and_motion": "Sb 73%, S 17%"}, {"frequency_cm-1": 70, "symmetry": "B2g", "allowed_in": "Raman", "gruneisen_parameter": 1.0, "slope_cm-1_per_GPa": 2.7, "kinetic_energy_and_motion": "Sb 61%, S 25%"}, {"frequency_cm-1": 75, "symmetry": "B3u", "allowed_in": "infrared", "gruneisen_parameter": 1.3, "slope_cm-1_per_GPa": 3.7, "kinetic_energy_and_motion": "Sb 78%, S 16%"}, {"frequency_cm-1": 75, "symmetry": "Ag", "allowed_in": "Raman", "gruneisen_parameter": 1.6, "slope_cm-1_per_GPa": 4.4, "kinetic_energy_and_motion": "Sb 81%, S 18%"}, {"frequency_cm-1": 81, "symmetry": "B3g", "allowed_in": "Raman", "gruneisen_parameter": 0.5, "slope_cm-1_per_GPa": 1.6, "kinetic_energy_and_motion": "Mn 64%, S 22%"}, {"frequency_cm-1": 83, "symmetry": "Au", "allowed_in": "neither Raman nor infrared", "gruneisen_parameter": 0.4, "slope_cm-1_per_GPa": 1.3, "kinetic_energy_and_motion": "Mn 60%, S 22%, Sb 19%"}, {"frequency_cm-1": 83, "symmetry": "B2u", "allowed_in": "infrared", "gruneisen_parameter": 0.0, "slope_cm-1_per_GPa": 0.0, "kinetic_energy_and_motion": "Mn 49%, Sb 30%, S 20%"}, {"frequency_cm-1": 84, "symmetry": "B1g", "allowed_in": "Raman", "gruneisen_parameter": 0.3, "slope_cm-1_per_GPa": 0.9, "kinetic_energy_and_motion": "Mn 63%, S 18%, Sb 18%"}, {"frequency_cm-1": 90, "symmetry": "B1u", "allowed_in": "infrared", "gruneisen_parameter": 0.7, "slope_cm-1_per_GPa": 2.3, "kinetic_energy_and_motion": "Sb 68%, S 25%"}, {"frequency_cm-1": 91, "symmetry": "B2g", "allowed_in": "Raman", "gruneisen_parameter": 1.4, "slope_cm-1_per_GPa": 4.9, "kinetic_energy_and_motion": "Sb 79%, S 20%"}, {"frequency_cm-1": 91, "symmetry": "Ag", "allowed_in": "Raman", "gruneisen_parameter": 1.1, "slope_cm-1_per_GPa": 3.6, "kinetic_energy_and_motion": "Sb 64%, Mn 21%"}, {"frequency_cm-1": 94, "symmetry": "B2g", "allowed_in": "Raman", "gruneisen_parameter": 1.4, "slope_cm-1_per_GPa": 5.0, "kinetic_energy_and_motion": "Sb 59%, Mn 21%, S 19%"}, {"frequency_cm-1": 109, "symmetry": "B1u", "allowed_in": "infrared", "gruneisen_parameter": 1.1, "slope_cm-1_per_GPa": 4.6, "kinetic_energy_and_motion": "S 53%, Sb 31%, Mn 16%"}, {"frequency_cm-1": 109, "symmetry": "Au", "allowed_in": "neither Raman nor infrared", "gruneisen_parameter": 0.9, "slope_cm-1_per_GPa": 3.5, "kinetic_energy_and_motion": "S 87%; stretches Mn–S"}, {"frequency_cm-1": 109, "symmetry": "B2u", "allowed_in": "infrared", "gruneisen_parameter": 0.8, "slope_cm-1_per_GPa": 3.4, "kinetic_energy_and_motion": "S 81%; stretches Mn–S"}, {"frequency_cm-1": 114, "symmetry": "Ag", "allowed_in": "Raman", "gruneisen_parameter": 0.8, "slope_cm-1_per_GPa": 3.6, "kinetic_energy_and_motion": "S 55%, Sb 32%"}, {"frequency_cm-1": 115, "symmetry": "B2g", "allowed_in": "Raman", "gruneisen_parameter": 1.5, "slope_cm-1_per_GPa": 6.7, "kinetic_energy_and_motion": "S 47%, Sb 28%, Mn 24%"}, {"frequency_cm-1": 116, "symmetry": "B3u", "allowed_in": "infrared", "gruneisen_parameter": 1.2, "slope_cm-1_per_GPa": 5.2, "kinetic_energy_and_motion": "S 75%, Sb 18%"}, {"frequency_cm-1": 129, "symmetry": "Ag", "allowed_in": "Raman", "gruneisen_parameter": 1.4, "slope_cm-1_per_GPa": 6.7, "kinetic_energy_and_motion": "Mn 35%, S 33%, Sb 32%"}, {"frequency_cm-1": 129, "symmetry": "B2g", "allowed_in": "Raman", "gruneisen_parameter": 1.2, "slope_cm-1_per_GPa": 6.0, "kinetic_energy_and_motion": "S 79%, Mn 19%"}, {"frequency_cm-1": 129, "symmetry": "B3u", "allowed_in": "infrared", "gruneisen_parameter": 0.8, "slope_cm-1_per_GPa": 4.1, "kinetic_energy_and_motion": "Mn 59%, Sb 22%, S 19%"}, {"frequency_cm-1": 131, "symmetry": "B3u", "allowed_in": "infrared", "gruneisen_parameter": 0.4, "slope_cm-1_per_GPa": 2.2, "kinetic_energy_and_motion": "S 51%, Mn 38%"}, {"frequency_cm-1": 132, "symmetry": "B1u", "allowed_in": "infrared", "gruneisen_parameter": 0.7, "slope_cm-1_per_GPa": 3.7, "kinetic_energy_and_motion": "Mn 53%, S 29%, Sb 18%"}, {"frequency_cm-1": 136, "symmetry": "B2g", "allowed_in": "Raman", "gruneisen_parameter": 0.5, "slope_cm-1_per_GPa": 2.5, "kinetic_energy_and_motion": "Sb 39%, Mn 34%, S 28%"}, {"frequency_cm-1": 149, "symmetry": "B1u", "allowed_in": "infrared", "gruneisen_parameter": 2.0, "slope_cm-1_per_GPa": 11.2, "kinetic_energy_and_motion": "S 60%, Mn 31%"}, {"frequency_cm-1": 151, "symmetry": "Ag", "allowed_in": "Raman", "gruneisen_parameter": 1.4, "slope_cm-1_per_GPa": 8.1, "kinetic_energy_and_motion": "S 64%, Sb 19%, Mn 18%"}, {"frequency_cm-1": 176, "symmetry": "B3g", "allowed_in": "Raman", "gruneisen_parameter": 0.73, "slope_cm-1_per_GPa": 4.8, "kinetic_energy_and_motion": "S 96%"}, {"frequency_cm-1": 179, "symmetry": "B1g", "allowed_in": "Raman", "gruneisen_parameter": 0.92, "slope_cm-1_per_GPa": 6.2, "kinetic_energy_and_motion": "S 98%; stretches Mn–S"}, {"frequency_cm-1": 187, "symmetry": "Ag", "allowed_in": "Raman", "gruneisen_parameter": 1.42, "slope_cm-1_per_GPa": 9.9, "kinetic_energy_and_motion": "S 56%, Mn 41%; stretches Mn–S"}, {"frequency_cm-1": 187, "symmetry": "B2g", "allowed_in": "Raman", "gruneisen_parameter": 1.19, "slope_cm-1_per_GPa": 8.4, "kinetic_energy_and_motion": "S 64%, Mn 31%; stretches Mn–S"}, {"frequency_cm-1": 189, "symmetry": "B1u", "allowed_in": "infrared", "gruneisen_parameter": 0.54, "slope_cm-1_per_GPa": 3.8, "kinetic_energy_and_motion": "S 64%, Mn 19%, Sb 16%; stretches Mn–S"}, {"frequency_cm-1": 196, "symmetry": "B2u", "allowed_in": "infrared", "gruneisen_parameter": 0.38, "slope_cm-1_per_GPa": 2.8, "kinetic_energy_and_motion": "S 78%, Mn 19%; stretches Mn–S"}, {"frequency_cm-1": 199, "symmetry": "Au", "allowed_in": "neither Raman nor infrared", "gruneisen_parameter": 0.49, "slope_cm-1_per_GPa": 3.6, "kinetic_energy_and_motion": "S 80%, Mn 18%; stretches Mn–S"}, {"frequency_cm-1": 204, "symmetry": "B3u", "allowed_in": "infrared", "gruneisen_parameter": 0.92, "slope_cm-1_per_GPa": 7.0, "kinetic_energy_and_motion": "S 72%, Mn 18%; stretches Mn–S"}, {"frequency_cm-1": 206, "symmetry": "B1g", "allowed_in": "Raman", "gruneisen_parameter": 0.57, "slope_cm-1_per_GPa": 4.4, "kinetic_energy_and_motion": "S 75%, Mn 23%; stretches Mn–S"}, {"frequency_cm-1": 208, "symmetry": "B3g", "allowed_in": "Raman", "gruneisen_parameter": 0.67, "slope_cm-1_per_GPa": 5.2, "kinetic_energy_and_motion": "S 78%, Mn 21%; stretches Mn–S"}, {"frequency_cm-1": 216, "symmetry": "B1g", "allowed_in": "Raman", "gruneisen_parameter": 0.34, "slope_cm-1_per_GPa": 2.8, "kinetic_energy_and_motion": "S 96%; stretches Sb–S"}, {"frequency_cm-1": 217, "symmetry": "B3g", "allowed_in": "Raman", "gruneisen_parameter": 0.38, "slope_cm-1_per_GPa": 3.1, "kinetic_energy_and_motion": "S 96%; stretches Sb–S"}, {"frequency_cm-1": 218, "symmetry": "Au", "allowed_in": "neither Raman nor infrared", "gruneisen_parameter": 0.38, "slope_cm-1_per_GPa": 3.1, "kinetic_energy_and_motion": "S 92%; stretches Sb–S and Mn–S"}, {"frequency_cm-1": 220, "symmetry": "B1u", "allowed_in": "infrared", "gruneisen_parameter": 1.09, "slope_cm-1_per_GPa": 9.0, "kinetic_energy_and_motion": "S 69%, Mn 30%; stretches Mn–S"}, {"frequency_cm-1": 222, "symmetry": "B2u", "allowed_in": "infrared", "gruneisen_parameter": 0.51, "slope_cm-1_per_GPa": 4.2, "kinetic_energy_and_motion": "S 94%; stretches Sb–S and Mn–S"}, {"frequency_cm-1": 227, "symmetry": "Ag", "allowed_in": "Raman", "gruneisen_parameter": 0.52, "slope_cm-1_per_GPa": 4.4, "kinetic_energy_and_motion": "S 70%, Mn 26%; stretches Mn–S"}, {"frequency_cm-1": 229, "symmetry": "B3u", "allowed_in": "infrared", "gruneisen_parameter": 0.6, "slope_cm-1_per_GPa": 5.1, "kinetic_energy_and_motion": "S 70%, Mn 24%; stretches Mn–S"}, {"frequency_cm-1": 232, "symmetry": "B2g", "allowed_in": "Raman", "gruneisen_parameter": 0.57, "slope_cm-1_per_GPa": 5.0, "kinetic_energy_and_motion": "S 72%, Mn 27%; stretches Mn–S"}, {"frequency_cm-1": 242, "symmetry": "B3u", "allowed_in": "infrared", "gruneisen_parameter": 0.39, "slope_cm-1_per_GPa": 3.5, "kinetic_energy_and_motion": "S 80%; stretches Mn–S"}, {"frequency_cm-1": 244, "symmetry": "B1u", "allowed_in": "infrared", "gruneisen_parameter": 0.11, "slope_cm-1_per_GPa": 1.0, "kinetic_energy_and_motion": "S 91%"}, {"frequency_cm-1": 246, "symmetry": "B1g", "allowed_in": "Raman", "gruneisen_parameter": 0.57, "slope_cm-1_per_GPa": 5.3, "kinetic_energy_and_motion": "S 87%; stretches Sb–S"}, {"frequency_cm-1": 246, "symmetry": "B3g", "allowed_in": "Raman", "gruneisen_parameter": 0.56, "slope_cm-1_per_GPa": 5.2, "kinetic_energy_and_motion": "S 87%; stretches Sb–S"}, {"frequency_cm-1": 247, "symmetry": "B2u", "allowed_in": "infrared", "gruneisen_parameter": 0.63, "slope_cm-1_per_GPa": 5.8, "kinetic_energy_and_motion": "S 87%; stretches Sb–S"}, {"frequency_cm-1": 248, "symmetry": "B1u", "allowed_in": "infrared", "gruneisen_parameter": -0.08, "slope_cm-1_per_GPa": -0.7, "kinetic_energy_and_motion": "S 83%"}, {"frequency_cm-1": 249, "symmetry": "Au", "allowed_in": "neither Raman nor infrared", "gruneisen_parameter": 0.65, "slope_cm-1_per_GPa": 6.1, "kinetic_energy_and_motion": "S 88%; stretches Sb–S"}, {"frequency_cm-1": 249, "symmetry": "Ag", "allowed_in": "Raman", "gruneisen_parameter": 0.72, "slope_cm-1_per_GPa": 6.7, "kinetic_energy_and_motion": "S 90%; stretches Mn–S"}, {"frequency_cm-1": 253, "symmetry": "B2g", "allowed_in": "Raman", "gruneisen_parameter": 0.87, "slope_cm-1_per_GPa": 8.2, "kinetic_energy_and_motion": "S 91%; stretches Mn–S"}, {"frequency_cm-1": 254, "symmetry": "B3u", "allowed_in": "infrared", "gruneisen_parameter": 0.14, "slope_cm-1_per_GPa": 1.3, "kinetic_energy_and_motion": "S 85%"}, {"frequency_cm-1": 271, "symmetry": "Ag", "allowed_in": "Raman", "gruneisen_parameter": -0.27, "slope_cm-1_per_GPa": -2.8, "kinetic_energy_and_motion": "S 86%; stretches Sb–S"}, {"frequency_cm-1": 279, "symmetry": "B2g", "allowed_in": "Raman", "gruneisen_parameter": -0.19, "slope_cm-1_per_GPa": -1.9, "kinetic_energy_and_motion": "S 79%; stretches Sb–S"}, {"frequency_cm-1": 299, "symmetry": "Ag", "allowed_in": "Raman", "gruneisen_parameter": 0.05, "slope_cm-1_per_GPa": 0.6, "kinetic_energy_and_motion": "S 82%, Sb 17%; stretches Sb–S"}, {"frequency_cm-1": 302, "symmetry": "B2g", "allowed_in": "Raman", "gruneisen_parameter": -0.17, "slope_cm-1_per_GPa": -1.9, "kinetic_energy_and_motion": "S 88%; stretches Sb–S"}, {"frequency_cm-1": 305, "symmetry": "B3u", "allowed_in": "infrared", "gruneisen_parameter": 0.21, "slope_cm-1_per_GPa": 2.4, "kinetic_energy_and_motion": "S 78%, Sb 21%; stretches Sb–S"}, {"frequency_cm-1": 312, "symmetry": "Ag", "allowed_in": "Raman", "gruneisen_parameter": -0.02, "slope_cm-1_per_GPa": -0.3, "kinetic_energy_and_motion": "S 86%; stretches Sb–S"}, {"frequency_cm-1": 322, "symmetry": "B1u", "allowed_in": "infrared", "gruneisen_parameter": 0.02, "slope_cm-1_per_GPa": 0.2, "kinetic_energy_and_motion": "S 81%, Sb 16%; stretches Sb–S"}, {"frequency_cm-1": 322, "symmetry": "B3u", "allowed_in": "infrared", "gruneisen_parameter": -0.29, "slope_cm-1_per_GPa": -3.5, "kinetic_energy_and_motion": "S 84%, Sb 16%; stretches Sb–S"}, {"frequency_cm-1": 325, "symmetry": "B1u", "allowed_in": "infrared", "gruneisen_parameter": -0.09, "slope_cm-1_per_GPa": -1.1, "kinetic_energy_and_motion": "S 84%, Sb 16%; stretches Sb–S"}, {"frequency_cm-1": 327, "symmetry": "B2g", "allowed_in": "Raman", "gruneisen_parameter": 0.28, "slope_cm-1_per_GPa": 3.5, "kinetic_energy_and_motion": "S 84%; stretches Sb–S"}, {"frequency_cm-1": 339, "symmetry": "B1u", "allowed_in": "infrared", "gruneisen_parameter": -0.06, "slope_cm-1_per_GPa": -0.8, "kinetic_energy_and_motion": "S 83%, Sb 17%; stretches Sb–S"}, {"frequency_cm-1": 346, "symmetry": "Ag", "allowed_in": "Raman", "gruneisen_parameter": 0.14, "slope_cm-1_per_GPa": 1.8, "kinetic_energy_and_motion": "S 86%; stretches Sb–S"}, {"frequency_cm-1": 347, "symmetry": "B3u", "allowed_in": "infrared", "gruneisen_parameter": 0.08, "slope_cm-1_per_GPa": 1.1, "kinetic_energy_and_motion": "S 85%; stretches Sb–S"}, {"frequency_cm-1": 350, "symmetry": "B2g", "allowed_in": "Raman", "gruneisen_parameter": 0.02, "slope_cm-1_per_GPa": 0.2, "kinetic_energy_and_motion": "S 82%, Sb 16%; stretches Sb–S"}], "bulk_modulus_GPa": 27, "percent_change_of_axes_for_1_percent_of_volume": {"a": 0.37, "b": 0.04, "c": 0.59}}, "ground_state": {"method": "r²SCAN", "program": "dft", "energy_above_hull_meV_per_atom": 12, "magnetic_order": "antiferromagnetic"}, "notes_on_the_results": {"notes": ["Its harmonic spectrum, by frozen waves, leaves it unsettled whether any mode is imaginary.", "The remaining notes are on the crystal's structure and ground state.", "Another structure of this formula, one from the Materials Project in space group C2/m, lies 9 meV per atom below the crystal.", "Without a U, the gap in r²SCAN of a compound with moments on an open d shell can be several times too narrow."]}, "run_times": {"this_property": ["r²SCAN relaxation in a fixed cell, 9 runs (56 atoms, 30 k-points, spin-polarised): from 1.8 min (5 steps) to 3.4 min (7 steps) on 16 vCPUs (AMD EPYC), summing to 23 min.", "r²SCAN finite-difference Γ-point phonons with their ground state, 3 runs (56 atoms, 24 k-points, spin-polarised): 80 min to 2.6 h each on 16 vCPUs, summing to 5.9 h.", "Together these used 100 vCPU-hours."]}}